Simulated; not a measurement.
{"formula": "TiW", "space_group": "Pmmn", "property": "plasma frequency and Fermi velocity", "method": {"name": "r²SCAN", "program": "The DFT code and BoltzTraP2 26.3.1", "known_error": "In our tests on 28 metals, its plasma frequencies missed the measured ones by 13% in the median and were mostly too high, most of all in the magnets Fe and FeSn, at 1.7 and 2.6 times the measured."}, "notes": ["BoltzTraP2 interpolated the bands from 1740 irreducible k-points. The sums over the Fermi surface are at 300 K, without spin–orbit coupling. The plasma frequency is Drude's, unscreened. All electrons are taken to have one mean free path λ, which isn't calculated. Correlations that make electrons heavier are left out."], "values": {"plasma_frequency_eV": 4.72, "rms_fermi_velocity_1e5_m_per_s": 3.7, "resistivity_times_mean_free_path_1e-16_ohm_m2": 9.02, "lowest_plasma_frequency_eV": 2.96, "highest_plasma_frequency_eV": 5.87, "resistivity_times_mean_free_path_along_best_axis_1e-16_ohm_m2": 5.73, "resistivity_times_mean_free_path_along_worst_axis_1e-16_ohm_m2": 21.5}, "structure": {"origin_choice": 2, "cell": {"a": 3.167, "b": 4.487, "c": 9.157}, "sites": [["Ti", "2a", 0.25, 0.25, 0.0235], ["Ti", "2b", 0.25, 0.75, 0.2525], ["W", "2a", 0.25, 0.25, 0.4944], ["W", "2b", 0.25, 0.75, 0.7412]], "relaxed_in": "r²SCAN", "starting_structure": "a calculated one from the Open Quantum Materials Database"}, "ground_state": {"method": "r²SCAN", "program": "dft", "energy_above_hull_meV_per_atom": 52, "magnetic_order": "none"}, "notes_on_the_results": {"notes": ["The plasma frequency is 5.87 eV along a, 4.85 along b and 2.96 along c, with a root mean square of 4.72.", "The resistivity times λ is 5.73 × 10⁻¹⁶ Ω m² along a, 8.97 along b and 21.5 along c, with a harmonic mean of 9.02.", "The remaining notes are on the crystal's structure and ground state.", "Another structure of this formula, one from OQMD in space group Cmmm, lies 7 meV per atom below the crystal."]}, "run_times": {"this_property": ["r²SCAN single point with band energies (8 atoms, 324 k-points, bands at 115 k-points): 18 s on 4 vCPUs (AMD EPYC).", "r²SCAN single point with band energies, 7 runs (8 atoms, 324 k-points): from 9 s (bands at 320 k-points) to 20 s (bands at 870 k-points) on 16 vCPUs (AMD EPYC), summing to 91 s.", "BoltzTraP2, band interpolation and Boltzmann transport, 4 runs (8 atoms, 11 bands): from 4 s (115 irreducible k-points) to 18 s (1,740 irreducible k-points) on 4 vCPUs (Intel Xeon), summing to 33 s.", "Together these used 28 vCPU-minutes."]}}